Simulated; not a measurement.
{"formula": "LaNiAsO", "space_group": "P4/nmm", "property": "plasma frequency and Fermi velocity", "method": {"name": "r²SCAN", "program": "The DFT code and BoltzTraP2 26.3.1", "known_error": "In our tests on 28 metals, its plasma frequencies missed the measured ones by 13% in the median and were mostly too high, most of all in the magnets Fe and FeSn, at 1.7 and 2.6 times the measured."}, "notes": ["BoltzTraP2 interpolated the bands from 918 irreducible k-points. The sums over the Fermi surface are at 300 K, without spin–orbit coupling. The plasma frequency is Drude's, unscreened. All electrons are taken to have one mean free path λ, which isn't calculated. Correlations that make electrons heavier are left out."], "structure": {"origin_choice": 2, "cell": {"a": 4.099, "c": 8.294}, "sites": [["La", "2c", 0.25, 0.25, 0.3538], ["Ni", "2a", 0.75, 0.25, 0], ["As", "2c", 0.25, 0.25, 0.8654], ["O", "2b", 0.75, 0.25, 0.5]], "relaxed_in": "r²SCAN", "starting_structure": "a calculated one from the Materials Project"}, "values": {"plasma_frequency_eV": 3.82, "rms_fermi_velocity_1e5_m_per_s": 5.11, "resistivity_times_mean_free_path_1e-16_ohm_m2": 17.3, "lowest_plasma_frequency_eV": 0.36, "highest_plasma_frequency_eV": 4.68, "resistivity_times_mean_free_path_along_best_axis_1e-16_ohm_m2": 11.6, "resistivity_times_mean_free_path_along_worst_axis_1e-16_ohm_m2": null}, "ground_state": {"method": "r²SCAN", "program": "dft", "energy_above_hull_meV_per_atom": 0, "magnetic_order": "none"}, "notes_on_the_results": {"notes": ["The plasma frequency is 4.68 eV in the ab plane and 0.36 along c, with a root mean square of 3.82. On their own k-mesh, these sums have 0.37 states per eV and atom at the Fermi level.", "The resistivity times λ is 11.6 × 10⁻¹⁶ Ω m² in the ab plane and 1900 along c, with a harmonic mean of 17.3. A product of over 999 isn't given as a value, since it is only rough, and the k-mesh's noise can make it far too low."]}, "run_times": {"this_property": ["r²SCAN single point with band energies, 2 runs (8 atoms, 300 k-points): 24 s (bands at 65 k-points) and 56 s (bands at 147 k-points) on 4 vCPUs.", "r²SCAN single point with band energies, 5 runs (8 atoms, 300 k-points): from 10 s (bands at 354 k-points) to 18 s (bands at 918 k-points) on 16 vCPUs (AMD EPYC), summing to 62 s.", "BoltzTraP2, band interpolation and Boltzmann transport, 4 runs (8 atoms, 4 bands): from 3 s (65 irreducible k-points) to 8 s (918 irreducible k-points) on 4 vCPUs (AMD EPYC), summing to 17 s.", "Together these used 23 vCPU-minutes."]}}